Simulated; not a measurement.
{"material": "amorphous SiO₂/largely crystalline HfO₂ with an oxide layer of 50% La and 50% Lu, at 3.6×10¹⁴ cations/cm²", "family": "thinner and thicker dipole layers between amorphous silica and largely crystalline hafnia", "design": {"dopant": "Lu", "codopant": "La", "share": 50, "cations": 4}, "added_cations_1e14_per_cm2": {"La": 1.81, "Lu": 1.81}, "method": "Learned potentials made this structure. NEP89 quenched the two films, and PET-MAD relaxed them, and then, with every mass set to 25 u, melted the middle of the stack at 5000 K, held it at 3200 K for 4.5 ps, cooled it to 1400 K in 9 ps and then to 100 K, and relaxed it. r²SCAN at 500 eV (PAW, Γ point, dipole correction) then relaxed it for up to 12 steps, towards 0.12 eV/Å. Atoms tagged 0 stayed where the potentials put them, and those tagged 2 moved as one body. The undoped stacks' and crystalline oxides' values were calculated beforehand in the DFT code, with the same PAW files. A threshold shift is the vacuum step of a blank, which is the same stack with a layer of HfO₂, less this stack's. The blank's layer has as many cations as this one. What HSE06 adds to the blank is taken from a blank with eight. No cell was tested for whether bonds still join the silica to the hafnia.", "check_against_measurements": "At this dose the method failed its check. With La, Al and Y, mean shifts from the blank were 0.165 V off, where predicting no shift gives 0.166, though the three came out in the measured order. From the stack with no layer, which wasn't the check's zero, they were 0.05 V off. The measured values were interpolated or scaled from other doses, and the other elements and quantities are unchecked at this one. Measured with La alone, in other stacks: −55 mV for each 10¹⁴/cm² (Suarez-Segovia et al., IEEE Electron Device Letters), and −0.35 V from a cap of unknown dose (Sato et al., VLSI Symposium 2008). No measured shift was compared for Lu.", "limits": "There is no silicon channel, gate metal or fixed charge, and the layer was put at the interface by hand. The potentials have no explicit long-range electrostatics. PET-MAD's energies favour large dipoles more than r²SCAN's do, so it probably exaggerates differences between layers. The slab's free faces can set its gap. The melt's height is fixed by an assumed volume for each oxide, which the added thickness mostly repeats.", "note": "This is one small glass. Its step scatters from glass to glass by 0.6 to 1.2 V, depending on the layer, so only the mean of many is a prediction. A state's shares are as the DFT code divides it among the atoms, and another division would give other shares.", "zero_of_the_shifts": "The blank only adds HfO₂ to HfO₂, which should shift nothing, yet its vacuum step lies 0.21 ± 0.05 V from that of the stack with no layer, for an unknown cause. So the zero of these shifts is unsure by about that much, and those from the blank were mostly more negative than the measured ones.", "threshold_shift_of_all_cells_V": {"mean": -0.319, "standard_error": 0.07, "cells": 128, "mean_from_the_stack_with_no_layer": -0.106}, "r2SCAN": {"vacuum_step_hafnia_less_silica_eV": -2.004, "slab_gap_eV": 4.12, "highest_filled_state_shares": {"O": 0.93, "Si": 0.03, "Hf": 0.0, "Lu": 0.01, "La": 0.02}, "lowest_empty_state_shares": {"O": 0.4, "Si": 0.0, "Hf": 0.6, "Lu": 0.0, "La": 0.0}, "threshold_shift_V": 0.63, "largest_force_left_eV_per_angstrom": 0.063, "dopants": {"La": {"effective_coordination_number": 5.33, "oxygen_bond_angstrom": 2.401, "share_of_its_oxygens_on_Si": 0.7, "share_of_its_oxygens_on_Hf": 0.5}, "Lu": {"effective_coordination_number": 4.55, "oxygen_bond_angstrom": 2.167, "share_of_its_oxygens_on_Si": 0.44, "share_of_its_oxygens_on_Hf": 0.56}}, "Si_O_Si_bridges": 43, "oxygens_on_one_Si": 10, "O_O_bonds": 0}, "structure_from_the_learned_potentials": {"cell_angstrom": [10.5, 10.5, 27.0], "elements": "O O O O Si O Si O O O O O Si O O Si Si Si O Si Si O O O Si O Si O O Si O O O Si O O O O O Si Si O O Si O O O O O Si Si O O O O O O Si Si O Si O O O Si Si O O Si O O Si O Hf Hf O O O O O O O O O O O O Hf O O Hf Hf O O O Hf Hf O O Hf O Hf Hf O Hf Hf Hf Hf O O Hf O Hf O O O O O O O O O O Hf O O O O Hf Hf Hf Hf O O O O Hf O Hf O O Hf O O Lu O La O O Lu O O O La", "tags": "0100111100100001010001101111000100100000111011001000101111110001101011012121122222111221122212221112111211211122221211112111212221121222222121111111111111", "positions_angstrom": [[7.958, 3.794, 7.363], [6.274, 8.585, 9.711], [5.118, 6.359, 5.063], [9.864, 5.05, 5.812], [2.937, 9.639, 9.314], [0.834, 2.761, 9.504], [3.271, 4.426, 10.606], [6.342, 0.045, 11.795], [9.252, 0.925, 7.515], [0.346, 1.408, 5.382], [4.688, 4.042, 11.31], [6.62, 9.999, 7.377], [1.799, 3.466, 8.326], [5.679, 4.941, 7.152], [5.818, 0.955, 5.204], [0.259, 7.708, 11.84], [1.825, 1.175, 6.059], [7.753, 0.751, 11.711], [1.164, 7.209, 6.27], [4.845, 2.131, 5.755], [5.746, 4.946, 5.519], [6.432, 3.616, 9.432], [7.279, 4.603, 11.822], [1.703, 10.051, 6.065], [0.989, 1.274, 10.161], [1.665, 6.887, 12.111], [6.833, 7.296, 10.533], [5.837, 6.073, 10.221], [5.318, 7.782, 7.393], [0.31, 5.913, 6.844], [3.46, 8.271, 5.718], [2.083, 4.011, 11.569], [8.858, 8.914, 8.544], [5.643, 9.071, 8.326], [2.43, 0.573, 9.866], [2.117, 8.838, 8.144], [7.311, 4.863, 5.055], [4.976, 3.59, 5.003], [1.847, 2.175, 7.347], [2.095, 8.552, 6.545], [9.41, 7.511, 9.118], [0.615, 9.157, 12.431], [8.146, 0.772, 10.072], [9.296, 1.217, 5.885], [9.818, 6.676, 12.629], [3.174, 3.806, 9.089], [4.357, 10.012, 8.644], [9.771, 6.56, 7.87], [8.235, 6.789, 9.913], [6.4, 3.652, 7.836], [5.002, 7.804, 5.793], [8.697, 2.614, 5.309], [0.082, 7.741, 10.226], [8.28, 0.032, 5.336], [8.969, 10.437, 12.446], [7.677, 2.046, 12.821], [3.248, 6.046, 10.335], [9.072, 0.049, 8.886], [6.945, 2.221, 14.279], [4.037, 7.31, 12.698], [6.719, 10.214, 5.74], [3.318, 1.574, 5.481], [5.481, 2.404, 7.265], [0.662, 1.289, 11.763], [0.047, 0.147, 12.769], [8.514, 4.124, 5.867], [0.042, 0.125, 9.536], [6.064, 8.851, 5.115], [6.134, 4.549, 10.729], [6.985, 7.639, 12.093], [1.253, 4.799, 7.577], [3.107, 7.241, 11.38], [6.259, 2.36, 20.173], [8.727, 9.356, 17.836], [7.724, 2.357, 21.566], [10.1, 9.217, 16.344], [10.127, 4.113, 18.284], [1.006, 5.86, 20.176], [1.006, 9.364, 20.173], [1.009, 2.363, 20.183], [8.982, 9.373, 19.976], [3.77, 7.614, 21.932], [7.583, 0.671, 18.011], [2.065, 9.571, 16.747], [6.356, 3.761, 14.464], [6.576, 4.106, 21.995], [3.733, 9.374, 19.977], [0.692, 0.564, 16.249], [4.892, 9.32, 16.272], [3.768, 4.112, 21.943], [5.146, 7.608, 20.467], [7.728, 5.857, 21.565], [7.551, 5.816, 16.227], [1.331, 7.613, 21.985], [8.984, 2.361, 19.984], [5.14, 0.61, 20.465], [6.245, 4.09, 16.566], [7.689, 7.562, 18.066], [5.946, 7.221, 14.593], [10.39, 0.613, 20.468], [7.358, 9.323, 16.255], [6.279, 7.581, 16.551], [3.653, 9.219, 17.871], [6.581, 7.608, 21.991], [3.516, 5.902, 17.84], [6.113, 0.537, 16.573], [7.729, 9.362, 21.562], [3.571, 2.549, 17.854], [10.256, 2.41, 16.318], [10.164, 0.594, 18.222], [2.478, 5.86, 21.562], [6.256, 9.359, 20.177], [2.477, 2.361, 21.57], [9.016, 4.112, 21.939], [2.278, 1.658, 16.735], [1.324, 0.61, 21.994], [4.646, 0.553, 18.263], [7.644, 3.991, 17.984], [2.698, 6.9, 16.021], [2.089, 4.716, 14.519], [9.015, 0.61, 21.94], [10.441, 6.028, 16.454], [4.87, 4.211, 18.36], [8.884, 5.822, 17.853], [6.573, 0.61, 21.991], [3.121, 8.666, 10.617], [3.766, 0.613, 21.939], [1.328, 4.114, 21.997], [10.393, 7.613, 20.463], [8.892, 2.352, 17.814], [1.009, 7.777, 16.877], [10.392, 4.11, 20.471], [10.137, 7.632, 18.393], [8.983, 5.863, 19.979], [9.02, 7.614, 21.932], [3.736, 5.858, 19.979], [2.477, 9.365, 21.56], [3.733, 2.365, 19.985], [5.14, 4.106, 20.47], [2.354, 7.567, 18.391], [6.257, 5.856, 20.18], [0.693, 4.208, 15.951], [4.939, 7.572, 18.227], [9.932, 4.345, 14.384], [3.835, 6.053, 14.488], [0.45, 0.525, 14.273], [7.837, 5.774, 13.613], [5.072, 2.406, 16.559], [2.404, 4.275, 17.415], [0.766, 4.903, 12.866], [7.609, 2.172, 15.873], [6.007, 0.881, 14.512], [4.922, 5.651, 16.324], [5.592, 9.144, 13.282]]}, "structure_after_r2SCAN": {"cell_angstrom": [10.5, 10.5, 27.0], "elements": "O O O O Si O Si O O O O O Si O O Si Si Si O Si Si O O O Si O Si O O Si O O O Si O O O O O Si Si O O Si O O O O O Si Si O O O O O O Si Si O Si O O O Si Si O O Si O O Si O Hf Hf O O O O O O O O O O O O Hf O O Hf Hf O O O Hf Hf O O Hf O Hf Hf O Hf Hf Hf Hf O O Hf O Hf O O O O O O O O O O Hf O O O O Hf Hf Hf Hf O O O O Hf O Hf O O Hf O O Lu O La O O Lu O O O La", "tags": "0100111100100001010001101111000100100000111011001000101111110001101011012121122222111221122212221112111211211122221211112111212221121222222121111111111111", "positions_angstrom": [[7.958, 3.794, 7.363], [6.277, 8.57, 9.698], [5.118, 6.359, 5.063], [9.864, 5.05, 5.812], [2.933, 9.648, 9.3], [0.816, 2.769, 9.488], [3.288, 4.408, 10.538], [6.274, -0.012, 11.682], [9.252, 0.925, 7.515], [0.346, 1.408, 5.382], [4.685, 4.062, 11.293], [6.62, 9.999, 7.377], [1.799, 3.466, 8.326], [5.679, 4.941, 7.152], [5.818, 0.955, 5.204], [0.24, 7.677, 11.803], [1.825, 1.175, 6.059], [7.684, 0.691, 11.608], [1.164, 7.209, 6.27], [4.845, 2.131, 5.755], [5.746, 4.946, 5.519], [6.422, 3.577, 9.426], [7.303, 4.57, 11.756], [1.703, 10.051, 6.065], [0.974, 1.273, 10.124], [1.632, 6.818, 12.02], [6.825, 7.269, 10.491], [5.83, 6.049, 10.17], [5.318, 7.782, 7.393], [0.31, 5.913, 6.844], [3.46, 8.271, 5.718], [2.106, 3.995, 11.5], [8.858, 8.914, 8.544], [5.643, 9.071, 8.326], [2.422, 0.578, 9.86], [2.117, 8.838, 8.144], [7.311, 4.863, 5.055], [4.976, 3.59, 5.003], [1.847, 2.175, 7.347], [2.095, 8.552, 6.545], [9.395, 7.508, 9.101], [0.609, 9.129, 12.38], [8.101, 0.768, 9.995], [9.296, 1.217, 5.885], [9.791, 6.668, 12.609], [3.206, 3.746, 9.048], [4.357, 10.012, 8.644], [9.771, 6.56, 7.87], [8.23, 6.763, 9.887], [6.4, 3.652, 7.836], [5.002, 7.804, 5.793], [8.697, 2.614, 5.309], [0.075, 7.727, 10.194], [8.28, 0.032, 5.336], [8.912, 10.364, 12.315], [7.6, 1.978, 12.702], [3.211, 6.014, 10.192], [9.061, 0.04, 8.862], [6.813, 2.159, 14.121], [4.008, 7.181, 12.551], [6.719, 10.214, 5.74], [3.318, 1.574, 5.481], [5.481, 2.404, 7.265], [0.61, 1.293, 11.715], [-0.023, 0.109, 12.655], [8.514, 4.124, 5.867], [0.031, 0.119, 9.513], [6.064, 8.851, 5.115], [6.134, 4.535, 10.694], [6.962, 7.616, 12.049], [1.253, 4.799, 7.577], [3.057, 7.184, 11.26], [6.068, 2.244, 19.957], [8.552, 9.241, 17.622], [7.532, 2.242, 21.349], [9.92, 9.099, 16.13], [9.958, 4.015, 18.068], [0.814, 5.745, 19.96], [0.815, 9.249, 19.956], [0.817, 2.248, 19.966], [8.79, 9.258, 19.759], [3.578, 7.498, 21.716], [7.408, 0.564, 17.809], [1.898, 9.432, 16.513], [6.19, 3.68, 14.294], [6.385, 3.99, 21.779], [3.542, 9.259, 19.76], [0.529, 0.443, 16.109], [4.722, 9.221, 16.064], [3.577, 3.996, 21.726], [4.954, 7.493, 20.25], [7.537, 5.742, 21.348], [7.366, 5.712, 16.069], [1.14, 7.497, 21.769], [8.793, 2.246, 19.767], [4.948, 0.495, 20.249], [6.076, 3.986, 16.39], [7.506, 7.461, 17.879], [5.798, 7.123, 14.435], [10.199, 0.498, 20.251], [7.185, 9.218, 16.053], [6.095, 7.485, 16.371], [3.471, 9.105, 17.648], [6.39, 7.493, 21.775], [3.326, 5.785, 17.623], [5.941, 0.433, 16.385], [7.537, 9.246, 21.346], [3.41, 2.437, 17.654], [10.105, 2.29, 16.152], [9.98, 0.469, 18.03], [2.287, 5.745, 21.346], [6.064, 9.244, 19.96], [2.285, 2.246, 21.354], [8.824, 3.997, 21.723], [2.13, 1.493, 16.598], [1.133, 0.495, 21.778], [4.484, 0.432, 18.06], [7.474, 3.883, 17.81], [2.532, 6.778, 15.802], [1.914, 4.579, 14.356], [8.824, 0.494, 21.724], [10.248, 5.918, 16.238], [4.698, 4.109, 18.153], [8.712, 5.72, 17.652], [6.382, 0.495, 21.775], [3.096, 8.653, 10.592], [3.575, 0.498, 21.722], [1.136, 3.999, 21.78], [10.202, 7.498, 20.247], [8.707, 2.245, 17.605], [0.834, 7.655, 16.648], [10.201, 3.994, 20.255], [9.961, 7.523, 18.174], [8.792, 5.748, 19.763], [8.829, 7.499, 21.716], [3.544, 5.743, 19.763], [2.286, 9.25, 21.344], [3.542, 2.25, 19.768], [4.949, 3.991, 20.254], [2.161, 7.444, 18.172], [6.066, 5.741, 19.964], [0.51, 4.09, 15.771], [4.745, 7.459, 18.019], [9.773, 4.214, 14.195], [3.687, 5.883, 14.276], [0.342, 0.495, 14.158], [7.76, 5.768, 13.547], [4.901, 2.297, 16.36], [2.234, 4.147, 17.207], [0.623, 4.79, 12.681], [7.458, 2.114, 15.716], [5.877, 0.816, 14.342], [4.746, 5.531, 16.123], [5.45, 9.094, 13.138]]}, "run_times": ["melt and quench of 2 cells with the learned potential PET-MAD, 64 runs (154 atoms): 2,233 to 4,545 s each on 4 vCPUs (AMD EPYC, Intel Xeon).", "r²SCAN relaxation, 128 runs (154 atoms): 103 to 852 s each on 16 vCPUs (AMD EPYC, Intel Xeon).", "HSE06 single point, 4 runs (154 atoms): 422 to 694 s each on 16 vCPUs (AMD EPYC)."]}